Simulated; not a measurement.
{"step": "Hf(NH3)Cp2* → Hf(NH3)(Cp)* + (Cp)*", "abbreviations": {"Cp": "cyclopentadienyl, C5H5"}, "face": "HfN(100)", "about": "Part of a network of reactions for the thermal atomic layer deposition of HfN on itself. The slab was cut from the crystal at rev-vdW-DF2's lattice (a = 4.529 Å), and is 6.9 Å thick, with its lowest 50% of atoms held and Hf and N outermost. In rev-vdW-DF2 it had the lowest surface energy of 6 endings with the film's own formula, of 6 low-index faces that aren't polar, each in its smallest cell. In rev-vdW-DF2's tests of this slab with Cl, CO and an adatom, a finer k-mesh than the energies' moved an energy of adsorption by up to 0.02 eV (1.1%), a wider cell (where the site was the same) by 0.01 eV (0.6%), and more held layers by 0.07 eV (3.0%), where the percentages are of those energies' mean size. Its low work function can bring the program's warning of density in the vacuum, but 7.5 Å more vacuum moved the energies of NH₃, NH₂ and Br by at most 0.001 eV (0.1% of their binding). Vibrations are taken on a rigid slab, so by the reduced mass the stretch of a bond to one of its N, other than H's, can be a quarter or more too low.", "method": "Plane-wave PAW DFT in our DFT code. rev-vdW-DF2 made the structures and vibrations, from starts that learned potentials proposed, and r²SCAN+rVV10, optB88-vdW and RPBE are single points on those structures. optB88-vdW is close kin to rev-vdW-DF2, so their agreement shows little, and RPBE has no dispersion, so it binds large fragments too weakly. A star marks what is adsorbed. Each fragment is alone in its cell on a clean face, where a film that grows is crowded and rough. Energies are electronic, with no zero-point energy unless they say so. The slab is Hf60N60, with its lowest 60 atoms held, in a cell of 1.54 nm² by 25 Å, with a dipole correction. Its k-mesh is 2×2 shifted for structures and 3×3 shifted for energies, which are extrapolated from a Gaussian smearing of 0.2 eV. Each energy had a search for lower electronic states. rev-vdW-DF2's also tested for a magnet, and the other methods have spin only where it found one. Wavenumbers are with the slab held still, so by the reduced mass the stretch of a bond to one of its atoms is too low, by up to about half where that atom is much the lighter. Reactants and products are each at their lowest found, and apart, from runs that aren't among those timed here. Atoms count as bonded within 1.22 times the sum of their covalent radii plus 0.1 Å, and hollows of different stacking aren't told apart.", "search": "The learned potential PET-MAD began 64 scans, and refined the lowest, which it also tried at 24 other places. Another learned potential climbed from 32 copies of the lowest tops. A second search began from a low pose of Hf(NH3)Cp2* that DFT had relaxed. DFT tried 4 of the lowest paths, and a lower one may exist. Moves between sites and conformers are taken to be faster than the step. One calculator jumped between all these structures, which is the likely cause of any warning on its trajectory's energy.", "known_errors": ["Against 15 barriers of small molecules on Ru, Rh, Ir and NiAl, derived from measurements (three are those of functionals that match molecular beams, one of them RPBE), the mean absolute error was 0.41 eV (46% of the mean size) in rev-vdW-DF2, 0.50 (55%) in r²SCAN+rVV10, 0.35 (39%) in optB88-vdW and 0.16 (18%) in RPBE. On average rev-vdW-DF2 put the 7 from the gas 0.56 eV (77%) too low, the 5 splittings on the surface 0.29 eV (31%) too low and the 3 recombinations 0.28 eV (22%) too high. In rev-vdW-DF2, 29 differences between them of over 0.2 eV (0.87 on average) were 58% off, and 86% had the right sign. So rev-vdW-DF2 missed our pass mark (0.2 eV and 25%, with differences under 50% off and 85% right in sign). RPBE met it. Trends between faces are barely tested. No measured case had a halogen, a precursor or a large ligand, or was on Mo or a silicide.", "In all 26 whole reactions that were checked against tabulated enthalpies (of metal halides, carbonyls and RuO₄), all four methods put the way from the gaseous precursor to the film too far uphill, by a mean 1.6 to 1.9 eV a molecule (47% to 57% of the mean size). Their spread doesn't show this error, and how it's shared among the steps is unknown.", "A random 162 steps were searched again on PET-MAD alone, about three times as hard and from another seed. In rev-vdW-DF2 its top was over 0.1 eV lower (about 14% of a typical barrier) in 24, and that much higher in 11. Only 10 of the lower ones were converged saddles that lead to the products, and those were at most 0.5 eV lower.", "As a test of the program alone, VASP made r²SCAN+rVV10 single points on the same structures for 1099 steps of smaller fragments without spin. Its barriers differed from our DFT code's by a mean 0.004 eV (0.6% of their mean size), and by at most 0.03."], "outcome": "The top is a saddle that was converged on DFT's forces, with a negative curvature along its mode. DFT relaxations from its two sides gave the structures before and after it. Those could stop at 0.05 eV/Å, so either may be a shelf and no true minimum.", "top_above_the_reactants_eV": {"rev-vdW-DF2": 0.59, "r²SCAN+rVV10": 0.84, "optB88-vdW": 0.56, "RPBE": 0.34, "range": "0.50 eV, 86% of their mean size (0.28 eV without RPBE)"}, "reaction_energy_eV": {"rev-vdW-DF2": 0.18, "r²SCAN+rVV10": 0.48, "optB88-vdW": 0.14, "RPBE": -0.28, "range": "0.76 eV, 281% of their mean size (0.34 eV without RPBE)", "signs": "differ, but only by RPBE's"}, "rates": {"about": "By transition-state theory, at kT/h over the highest in free energy of the top and the two sides, with no tunnelling, diffusion or count of equivalent paths. Where two fragments meet, a constant is per site, and is to be multiplied by both coverages. The adsorbate's atoms vibrate harmonically on a rigid slab, with imaginary modes and those under 50 cm⁻¹ raised to that, which understates the entropy of what is loosely bound.", "°C": [200, 300, 400], "forward": {"rev-vdW-DF2_zero_point_change_to_the_top_eV": -0.05, "rev-vdW-DF2_prefactor_over_the_top_at_300_°C_per_s": "1.8e+14", "log10_rate_constant_per_s": {"rev-vdW-DF2": [8.3, 9.5, 10.3], "r²SCAN+rVV10": [5.7, 7.3, 8.4], "optB88-vdW": [8.7, 9.7, 10.5], "RPBE": [11.0, 11.7, 12.2], "range": [5.3, 4.4, 3.8], "range_without_RPBE": [3.0, 2.4, 2.1]}}, "backward": {"rev-vdW-DF2_zero_point_change_to_the_top_eV": -0.07, "rev-vdW-DF2_prefactor_over_the_top_at_300_°C_per_s": "1.4e+11", "log10_rate_constant_per_s": {"rev-vdW-DF2": [7.5, 8.1, 8.6], "r²SCAN+rVV10": [8.1, 8.6, 9.0], "optB88-vdW": [7.4, 8.0, 8.5], "RPBE": [5.3, 6.3, 7.1], "range": [2.8, 2.3, 1.9], "range_without_RPBE": [0.7, 0.6, 0.5]}}}, "in_rev-vdW-DF2": {"apart": {"Hf(NH3)Cp2*": "Hf to 4 Hf and 1 N; C to 1 Hf (×3); H to 1 Hf; C to 2 Hf (×3)", "Hf(NH3)(Cp)*": "Hf to 4 Hf and 1 N; C to 1 Hf; H to 1 Hf", "(Cp)*": "C to 1 Hf (×2)"}, "along_the_path": {"before": {"eV_against_the_top_on_the_structures_mesh": -0.19, "parting_Hf1–C14_Å": 2.65, "bonded": "Hf to 4 Hf and 1 N; C to 1 Hf (×4); H to 1 Hf"}, "top": {"eV_against_the_top_on_the_structures_mesh": 0.0, "parting_Hf1–C14_Å": 3.2, "bonded": "Hf to 4 Hf and 1 N; C to 1 Hf (×4)"}, "after": {"eV_against_the_top_on_the_structures_mesh": -0.12, "parting_Hf1–C14_Å": 3.88, "bonded": "Hf to 4 Hf and 1 N; C to 1 Hf (×4)"}}, "at_the_top": {"bonds_to_the_slab_Å": {"Hf1–N(s)": [2.21], "Hf1–Hf(s)": [3.08, 3.14, 3.17, 3.24], "C2–Hf(s)": [2.66], "C10–Hf(s)": [2.56], "C14–Hf(s)": [2.76], "C16–Hf(s)": [2.73]}, "own_bonds_Å": {"Hf1–C2": 2.28, "Hf1–C4": 2.44, "C2–C4": 1.47, "Hf1–C6": 2.56, "C4–C6": 1.41, "Hf1–C8": 2.4, "C6–C8": 1.41, "Hf1–C10": 2.25, "C2–C10": 1.53, "C8–C10": 1.48, "C12–C14": 1.44, "C14–C16": 1.44, "C16–C18": 1.42, "C12–C20": 1.41, "C18–C20": 1.42, "Hf1–N22": 2.39}, "bader_charge_e": -0.68, "bader_charges_e": {"Hf1": 1.39, "C2": -0.41, "C4": -0.19, "C6": -0.11, "C8": -0.21, "C10": -0.43, "C12": -0.13, "C14": -0.22, "C16": -0.18, "C18": -0.12, "C20": -0.12, "N22": -1.11}, "work_function_eV": {"clean": 2.87, "with_it": 2.72}, "d_band_centre_of_the_bonded_atoms_when_clean_eV": 1.44, "largest_move_of_a_slab_atom_Å": 0.19, "wavenumbers_cm-1": "74i 55 60 65 84 95 119 138 146 151 165 170 179 210 238 258 278 304 318 495 518 533 551 584 587 624 648 657 675 701 706 725 763 801 806 821 834 842 852 875 937 977 997 1002 1038 1041 1046 1053 1087 1124 1147 1156 1227 1284 1306 1347 1374 1397 1400 1405 1556 1590 2849 2854 2903 3071 3075 3086 3092 3110 3113 3128 3260 3352 3428", "structure_Å": "Hf1 0.00 0.00 2.13; C2 -0.26 -2.24 2.49; H3 -0.59 -3.25 2.19; C4 -0.73 -1.67 3.77; H5 -1.74 -1.76 4.15; C6 0.35 -1.05 4.44; H7 0.25 -0.51 5.38; C8 1.51 -1.09 3.64; H9 2.49 -0.71 3.92; C10 1.23 -1.87 2.41; H11 1.95 -2.65 2.10; C12 -3.01 2.66 2.63; H13 -2.18 3.36 2.79; C14 -2.92 1.23 2.55; H15 -2.15 0.63 3.05; C16 -4.28 0.74 2.49; H17 -4.56 -0.30 2.68; C18 -5.15 1.85 2.54; H19 -6.24 1.80 2.61; C20 -4.37 3.04 2.62; H21 -4.75 4.05 2.72; N22 0.01 1.94 3.52; H23 0.02 2.77 2.91; H24 0.91 1.94 4.01; H25 -0.73 2.08 4.22; Hf(s) -2.01 1.05 -0.04; Hf(s) -1.20 -2.13 0.01; Hf(s) 1.96 -1.33 0.02; Hf(s) 1.19 1.83 -0.04; N(s) -0.03 -0.18 -0.07; Hf(s) -5.06 0.25 -0.08"}}, "notes": ["Whatever has over nine atoms other than H is in a wider cell than the rest. Each energy is taken against its own cell's clean slab."], "run_times": ["a search for a fragment's poses with the learned potential PET-MAD (145 atoms): 1,808 s on 16 vCPUs (Intel Xeon).", "a search for a step's saddles with the learned potential PET-MAD, 2 runs (145 atoms): 2,992 to 7,366 s each on 16 vCPUs (AMD EPYC).", "rev-vdW-DF2 search for a saddle and its ends in our DFT code, with the learned potential PET-MAD choosing the steps, 2 runs (145 atoms): 2,595 to 6,525 s each on 16 vCPUs (AMD EPYC, Intel Xeon).", "rev-vdW-DF2 relaxation of a slab in our DFT code (120 atoms): 125 s on 16 vCPUs (AMD EPYC).", "a run of our DFT code that needed more memory, 2 runs (120 to 145 atoms): 457 to 1,107 s each on 16 vCPUs (Intel Xeon).", "rev-vdW-DF2 single point on a slab in our DFT code, with a search for lower electronic states, 2 runs (120 to 145 atoms): 729 to 928 s each on 32 vCPUs (AMD EPYC).", "r²SCAN+rVV10 single point on a slab in our DFT code, with a search for lower electronic states, 2 runs (120 to 145 atoms): 899 to 1,463 s each on 16 vCPUs (Intel Xeon).", "optB88-vdW single point on a slab in our DFT code, with a search for lower electronic states, 2 runs (120 to 145 atoms): 219 to 222 s each on 16 vCPUs (AMD EPYC).", "RPBE single point on a slab in our DFT code, with a search for lower electronic states, 2 runs (120 to 145 atoms): 156 to 162 s each on 16 vCPUs (AMD EPYC).", "rev-vdW-DF2 single point on a slab in our DFT code, with a search for lower electronic states (120 atoms): 70 s on 16 vCPUs (AMD EPYC).", "searches for saddles and their ends with a learned potential, and not DFT (145 atoms): 51 s on one shared H100.", "rev-vdW-DF2 force constants of an adsorbate by finite differences in our DFT code, 5 runs (145 atoms): 1,495 to 3,783 s each on 16 vCPUs (AMD EPYC, Intel Xeon)."]}